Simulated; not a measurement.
{"reaction": "MoBr → Mo + Br", "what": "Loss of Br from molybdenum monobromide as a radical, in the gas", "about": "Each species is calculated as one uncharged molecule in vacuum, in its lowest form found, whatever its form in a real solid, liquid or vapour. Molecules are chosen to fill series, and some have never been made.", "series": ["Loss of Br from MBr as a radical, in the gas", "Loss of X from MoX as a radical, in the gas", "Loss of Br from MoBrₙ as a radical, in the gas"], "method": {"program": "The DFT code, in Gaussian basis sets, with all electrons and scalar relativity (X2C).", "structures": "Shapes, conformers and spins were searched with the learned potential OrbMol-v2. The lowest few of each spin were then relaxed in PBE0-D3(BJ), which also gave the harmonic vibrations. That used x2c-TZVPPall on C and H, and the energies' basis on other atoms.", "energies": "Single points on those structures, each with a search for lower electronic states, in x2c-TZVPPall (quadruple zeta from K on) with added diffuse functions, and with no counterpoise correction. Open shells are unrestricted, and so is a singlet where that lowers it. Each species has the spin that is lowest in ωB97M-V, which is the main method. ωB97M(2) is a double hybrid. Its second-order term can fail badly for a partly filled d shell, above all in the first row.", "CCSD(T)": "On restricted Hartree–Fock orbitals, in x2c-TZVPPall, plus MP2's change on going to x2c-QZVPPall with added diffuse functions. Hf to Hg instead have cc-pwCVTZ-PP and cc-pwCVQZ-PP, with core potentials. The valence is correlated, with any shells just under it, and the rest is frozen. It isn't extrapolated to a complete basis.", "thermal_terms": "An ideal gas at 1 bar, of rigid rotors with PBE0-D3(BJ)'s unscaled harmonic vibrations. The entropy of modes under about 100 cm⁻¹ is damped by Grimme's formula. Only one conformer counts, so entropies and free energies of floppy molecules are rough. All the methods share these terms, and the spin–orbit shift.", "charges_and_bond_orders": "Intrinsic charges and spin populations come from the DFT code's own form of intrinsic atomic orbitals, and bond orders are Wiberg–Mayer indices in similar orbitals.", "spin_orbit_coupling": "Its shift is that of self-consistent two-component PBE0, in a triple-zeta basis with spin–orbit core potentials on heavy atoms. A light degenerate radical has its first-order lowering instead, and a free F, Cl or Br atom has its hydride's shift plus that lowering (an atom's from the DFT code's built-in PBE atom)."}, "check_against_measurements": "On 30 measured transition metals' bond enthalpies (nearly all to F, Cl or methyl, and none of them to Zr or Hf), ωB97M-V is off by a mean of 18 kJ/mol (4.8%), and passes the marks that were set beforehand. Its changes between like molecules are 23% off, and 47 of the 49 clear ones have the right sign. The other methods' mean errors are PBE0-D3(BJ) 3.7%, r²SCAN-D4 6.2%, ωB97M(2) 5.3%, CCSD(T) 3.8% on 25. CCSD(T)'s leaves out 1 case with a free Cu atom or opposed spins, withheld by a rule made after this check showed that such values can be far off.", "check_of_the_search": "Of 139 random reactions that were searched again, with 2.5 times the effort and other random starts, 0 of 263 species and 2 of 32 saddles came out over 4 kJ/mol lower. The largest fall in a barrier was 41 kJ/mol (13%). The reaction enthalpies moved by a mean of 0.1 kJ/mol (0.04%). That leaves out 1 whose repeat hadn't ended.", "products_less_reactants": {"enthalpy_at_298_K_kJ_per_mol": {"ωB97M-V": 311.3, "PBE0-D3(BJ)": 310.8, "r²SCAN-D4": 311.3, "ωB97M(2)": 318.5, "CCSD(T)": 309.8}, "agreement": "The 5 values agree on its sign. They span 9 kJ/mol, or 3% of ωB97M-V's.", "its_parts_kJ_per_mol": {"ωB97M-V electronic energy": 325.7, "spin–orbit shift": -15.3, "PBE0-D3(BJ) zero-point energy": -1.6, "heating to 298 K": 2.5}, "PBE0-D3(BJ)_entropy_at_298_K_J_per_mol_K": 87, "ωB97M-V_Gibbs_energy_at_1_bar_kJ_per_mol": {"298 K": 286, "500 K": 268, "700 K": 250}, "D3(BJ)_dispersion's_part_of_PBE0's_value_kJ_per_mol": 4.4}, "the_broken_bond_in_PBE0-D3(BJ)": {"ligand": "Br", "distances_Å": {"Mo–Br": 2.434}, "bond_order": 0.93, "relaxed_force_constant_N_per_m": 180, "ligand's_intrinsic_charge_e": -0.45, "ligand's_Bader_charge_e": -0.58, "electronic_energy_to_part_the_unrelaxed_fragments_kJ_per_mol": 324, "their_relaxation_afterwards_kJ_per_mol": {"the rest": 0, "the ligand": 0}}, "ceilings_on_the_rate": {"method": "A rough ceiling, as no path was searched: the equilibrium constant, times the rate at which the two products would rejoin if every collision of hard spheres 5 Å across did so, and at most kT/h. A barrier to rejoining, a change of spin or the need to line up makes the real rate lower, perhaps by powers of ten. It's the forward rate alone, in the high-pressure limit, so a small molecule at a reactor's pressure can be far slower, and a surface far faster. The rates aren't checked against measurements, and an error of 10 kJ/mol changes one 8-fold at 300 °C. The methods share their entropies, whose error can be tenfold too, and isn't in the spread.", "200 °C": {"log10_of_the_rate_per_s": {"ωB97M-V": -20.1, "PBE0-D3(BJ)": -20.0, "r²SCAN-D4": -20.1, "ωB97M(2)": -20.9, "CCSD(T)": -19.9}, "spread_across_methods_in_powers_of_ten": 1.0, "in_ωB97M-V": {"set_by": "the products' parting", "ΔH_kJ_per_mol": 312, "log10_of_the_prefactor_of_exp(−ΔH/RT)_per_s": 14.4}}, "300 °C": {"log10_of_the_rate_per_s": {"ωB97M-V": -14.1, "PBE0-D3(BJ)": -14.0, "r²SCAN-D4": -14.1, "ωB97M(2)": -14.7, "CCSD(T)": -14.0}, "spread_across_methods_in_powers_of_ten": 0.8, "in_ωB97M-V": {"set_by": "the products' parting", "ΔH_kJ_per_mol": 313, "log10_of_the_prefactor_of_exp(−ΔH/RT)_per_s": 14.4}}, "400 °C": {"log10_of_the_rate_per_s": {"ωB97M-V": -9.9, "PBE0-D3(BJ)": -9.8, "r²SCAN-D4": -9.9, "ωB97M(2)": -10.4, "CCSD(T)": -9.8}, "spread_across_methods_in_powers_of_ten": 0.7, "in_ωB97M-V": {"set_by": "the products' parting", "ΔH_kJ_per_mol": 313, "log10_of_the_prefactor_of_exp(−ΔH/RT)_per_s": 14.4}}}, "species": [{"species": "MoBr", "name": "molybdenum monobromide", "formula": "BrMo", "spin": "sextet", "⟨S²⟩_in_ωB97M-V": 8.762, "spins_tried": ["doublet", "quartet", "sextet"], "starts_relaxed": {"by the learned potential": 30, "by DFT, until clearly higher": 3}, "in_PBE0-D3(BJ)": {"bonds_to_the_centre": [{"ligand": "Br", "count": 1, "distances_Å": {"Mo–Br": 2.434}, "bond_order": 0.93, "relaxed_force_constant_N_per_m": 180, "ligand's_intrinsic_charge_e": -0.45}], "centre's_charge_e": {"intrinsic": 0.45, "Bader": 0.58}, "centre's_intrinsic_spin_population": 4.98, "dipole_moment_D": 4.64, "highest_filled_level_eV": -6.14, "orbital_gap_eV": 3.43, "zero_point_energy_kJ_per_mol": 1.6, "entropy_at_298_K_J_per_mol_K": 270, "strongest_harmonic_infrared_bands_[cm⁻¹,km/mol]": [[265, 27]], "atoms_Å": "Mo 0.000 0.000 0.000; Br -2.399 -0.002 -0.408"}}, {"species": "Mo", "name": "molybdenum atom", "formula": "Mo", "spin": "septet", "⟨S²⟩_in_ωB97M-V": 12.002, "spins_tried": ["singlet", "triplet", "quintet", "septet"], "in_PBE0-D3(BJ)": {"centre's_intrinsic_spin_population": 6.0, "dipole_moment_D": 0.0, "highest_filled_level_eV": -5.14, "orbital_gap_eV": 4.19, "zero_point_energy_kJ_per_mol": 0.0, "entropy_at_298_K_J_per_mol_K": 182, "atoms_Å": "Mo 0.000 0.000 0.000"}}, {"species": "Br", "name": "bromine atom", "formula": "Br", "smiles": "[Br]", "spin": "doublet", "⟨S²⟩_in_ωB97M-V": 0.752}], "run_times": ["search over shapes, conformers and spins, with the learned potential OrbMol-v2 (2 atoms): 18 s on 4 vCPUs (AMD EPYC).", "PBE0-D3(BJ) relaxations and vibrations, in the DFT code, 3 runs (1 to 2 atoms): 7 to 146 s each on 4 vCPUs (AMD EPYC, Intel Xeon).", "single points in four functionals, with PBE0's charges and bond orders, in the DFT code, 3 runs (1 to 2 atoms): 12 to 36 s each on 4 vCPUs (AMD EPYC, Intel Xeon).", "PBE0 single points without and with spin–orbit coupling, in the DFT code, 3 runs (1 to 2 atoms): 3 to 11 s each on 4 vCPUs (AMD EPYC).", "CCSD(T) in a triple-zeta basis, and MP2 in a quadruple-zeta one, in the DFT code, 3 runs (1 to 2 atoms): 4 to 26 s each on 4 vCPUs (AMD EPYC).", "PBE0-D3(BJ) single points of the two unrelaxed fragments, in the DFT code (1 atoms): 7 s on 4 vCPUs (AMD EPYC)."]}